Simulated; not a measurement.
{"formula": "PtIn6Si2O9", "space_group": "Fm-3m", "property": "relaxed structure and formation energy", "method": {"name": "r²SCAN", "program": "dft", "known_error": "On oxides and halides in our tests, it missed measured formation enthalpies by 0.07 eV per atom and volumes by 1% on average. Its competing phases and elements may have used one too. Put on one zero, their energies agreed within 0.13 meV per atom in nine of ten, but about one magnetic run in fifty ended in another state."}, "notes": ["A learned potential took the relaxation's first steps, and DFT finished it. No distortion of lower symmetry was looked for, except any that an order of spins or orbitals brings, so the crystal may be unstable against one.", "The values with spin–orbit coupling rest on a further run, with no atom moved. All the others leave it out.", "The hull is built from a list of measured and predicted phases of these elements, in the same method. Most of those were relaxed by a learned potential and then loosely by DFT, which in a few left the potential's cell as it was.", "In our tests the cohesive energies of 22 transition metals missed by 0.4 eV per atom on average, and a compound carries its elements' errors in proportion.", "A label such as O1 counts that element's sites, in the structure's order.", "Our list of phases has no other structure of this formula, so none was compared.", "The gap of an oxide of Zn, Cd, In or tetravalent Sn in r²SCAN is often half the real one."], "structure": {"cell": {"a": 9.959}, "sites": [["Pt", "4a", 0, 0, 0], ["In", "24e", 0.2607, 0, 0], ["Si", "8c", 0.25, 0.25, 0.25], ["O", "4b", 0.5, 0.5, 0.5], ["O", "32f", 0.3451, 0.3451, 0.3451]], "relaxed_in": "r²SCAN", "before_relaxation": {"source": "a guess, made by putting other elements into another crystal's structure, and relaxing or resizing it with learned potentials", "space_group": "Fm-3m", "cell": {"a": 9.968}, "sites": [["Pt", "4a", 0, 0, 0], ["In", "24e", 0.2604, 0, 0], ["Si", "8c", 0.25, 0.25, 0.25], ["O", "4b", 0.5, 0.5, 0.5], ["O", "32f", 0.3451, 0.3451, 0.3451]]}}, "values": {"formation_energy_eV_per_atom": -2.017, "energy_above_hull_meV_per_atom": 0, "cohesive_energy_eV_per_atom": 5.07, "band_gap_eV": 2.21, "gap_is_direct": false, "least_direct_gap_eV": 2.25, "density_g_per_cm3": 7.29, "volume_Å3_per_atom": 13.72, "magnetic_order": "none", "formation_energy_with_spin_orbit_eV_per_atom": -2.013, "band_gap_with_spin_orbit_eV": 2.16, "least_direct_gap_with_spin_orbit_eV": 2.16, "dimensions_of_bonding": 3, "is_polar": false, "nearest_neighbours_Å": {"Si–O": 1.64, "In–O": 2.34, "Pt–In": 2.6}, "neighbours": {"Pt": "6 In at 2.60 Å [octahedron]", "In": "5 O (4 at 2.34 and 1 at 2.38 Å) and 1 Pt at 2.60 Å", "Si": "4 O at 1.64 Å [SiO₄ tetrahedron]", "O1": "6 In at 2.38 Å", "O2": "1 Si at 1.64 Å and 3 In at 2.34 Å"}, "shortest_distances_of_other_pairs_Å": {"In–In": 3.37, "In–Si": 3.52}, "lowest_mixture_of_other_formulas": [{"formula": "In2Si2O7", "space_group": "C2/m", "share_of_atoms": 0.611, "formation_energy_eV_per_atom": -2.511, "structure_is_from": "the Materials Project"}, {"formula": "PtIn8O8", "space_group": "Fm-3m", "share_of_atoms": 0.236, "formation_energy_eV_per_atom": -1.572, "structure_is_by_analogy": true}, {"formula": "PtIn2", "space_group": "Fm-3m", "share_of_atoms": 0.083, "formation_energy_eV_per_atom": -0.608, "structure_is_from": "the Materials Project"}, {"formula": "PtIn4", "space_group": "R-3m", "share_of_atoms": 0.069, "formation_energy_eV_per_atom": -0.373, "structure_is_from": "our own calculations"}], "energy_above_that_mixture_meV_per_atom": -35}, "notes_on_the_results": {"notes": ["Through its 5 O, In shares faces with 4 In, and corners with 1 In (In–O–In 180°) and 4 Si. Through its 4 O, Si shares corners with 12 In. That count leaves out Pt.", "The formation energy is relative to fcc Pt, tetragonal In, diamond Si and O₂ molecules.", "The relaxed crystal is itself among the listed phases, one built by analogy with a form of PtIn₆Ge₂O₉.", "No moments survive from a start with parallel spins.", "The band gap is indirect, from a point near k = (0.67, 0.67, 0) to X. At their nearest, the two edges' k-points lie 0.30 Å⁻¹ apart. The least direct gap lies at X. Here k is in the reciprocal axes of the conventional cell."]}, "run_times": {"relaxation_and_ground_state": ["The learned potential PET-MAD, first guess at the structure, which DFT may not use (18 atoms): 10 s on 4 vCPUs (AMD EPYC).", "r²SCAN single point, 3 runs (18 atoms): from 8 s (3×3×3 k-mesh) to 14 s (4×4×4 k-mesh, spin-polarised) on 4 vCPUs (AMD EPYC), summing to 35 s.", "r²SCAN relaxation (18 atoms, 4×4×4 k-mesh, 5 steps): 14 s on 4 vCPUs (AMD EPYC).", "r²SCAN single point with band energies, 2 runs (18 atoms, 4×4×4 k-mesh): 11 s (bands at 21 k-points) and 12 s (bands at 14 k-points) on 4 vCPUs (AMD EPYC).", "r²SCAN+SOC single point with band energies (18 atoms, 3×3×3 k-mesh, bands at 7 k-points): 7 s on 16 vCPUs (AMD EPYC).", "Together these used 7.3 vCPU-minutes."]}}